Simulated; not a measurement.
{"material": "amorphous Zr₁O₁.₂₂N₀.₅₂ on Si", "family": "amorphous insulators on silicon, germanium and other cubic channels", "design": {"channel": "Si", "host": "Zr", "guest": null, "share": 0.2, "nitrogen": 0.3}, "what": "one periodic stack of amorphous Zr₁O₁.₂₂N₀.₅₂ and Si(001), with two interfaces", "formula": "Zr42N26O61Si88", "method": "A stack is periodic, with two abrupt interfaces on Si(001), and has no native oxide, interlayer, hydrogen or fixed charge. The insulator has just enough extra anions to take the electrons of the faces' cut bonds. The insulator was melted and quenched between the faces by the learned potential PET-MAD, with every mass set to 25 u, under restraints that keep the channel whole, its back bonds free of anions, the anions apart and the film unpolarised. Then r²SCAN relaxed it for up to about eight steps at one k-point, with the channel's inner planes held, and lined up the two sides by the potentials at their atoms. The insulator's edges are medians over 6 cells of the glass alone, which PET-MAD quenched and r²SCAN relaxed. They are from PBE0 with 1/ε∞ of exact exchange, in one snapshot of PET-MAD's zero-point and 300 K vibrations. The channel's edges are HSE06's at r²SCAN's lattice, with the valence edge raised as spin–orbit coupling raises r²SCAN's. The code is our DFT code, but for the channel's lattice and spin–orbit shift and the glass's ε∞, which are VASP's.", "check_against_measurements": {"summary": "This method failed its check, against internal photoemission from one group on 12 channels and photoemission from seven groups on silicon. Between channels, a change in the insulator's conduction edge over the channel's valence edge was 0.68 eV off (root mean square), where 0.5 was allowed and predicting no change gives 0.70. A change of insulator was 0.69 eV off for electrons, against 0.64, and 0.87 for holes, against 0.92. Without silica, both were about twice as far off as predicting no change. Against internal photoemission, the conduction edges of insulators other than silica lay 0.5 eV too low on silicon, on average, and 0.5 eV too high on germanium. Barriers for holes were 0.7 eV too high on average, and Al₂O₃'s and HfO₂'s on silicon 0.9 to 2.3 eV too high. Nine of the alloy channels weren't compared, SiGe among them. The channel's gap, which the barrier for electrons subtracts, is unchecked, as are the density, the permittivity and the bonds.", "properties": {}}, "caveats": ["The potential feels no long-range field, and it sets where the ions near the interface end up, and so the interface's dipole. Melting eight pairs again in r²SCAN moved their mean barriers by up to 0.7 eV, and the standard errors leave that out.", "A stack has a gap if r²SCAN gives it over 0.3 eV at its one k-point. The others are averaged in, and the mean is unsound if they are the majority.", "By our own rule, a cell is partly crystallised if its cations' strongest Bragg peak is over half a perfect crystal's. Glassy ones have 0.15 to 0.4 of it, and some lie between.", "The hybrid's gaps of these glasses can miss those of real films by about 2 eV either way. Silica's is 9.9 eV against a measured 8.9 (Afanas'ev and Stesmans, 2000)."], "why_null": "On silicon, melts by this potential put the conduction edges of Al₂O₃, AlN and ZrO₂ 0.9 to 1.7 eV below those from internal photoemission, so such melts' barriers are left null where the cations are mostly Al or mostly Zr.", "against_photoemission": "This very pair wasn't compared. In the check's ZrO₂ on Si, the insulator's conduction edge over the channel's valence edge is 0.57 eV below the median of 3 series of measurements (whose values span 1.0 eV), and the barrier for holes is 0.30 eV above the median of 3 series of measurements (whose values span 0.6 eV). Nitrogen moves the valence edge, and this design may miss by another amount.", "this_stack": {"electron_barrier_ev": null, "hole_barrier_ev": null, "r2scan_gap_at_one_k_point_ev": 0.752}, "mean_of_all_stacks": {"electron_barrier_ev": null, "hole_barrier_ev": null, "percent_with_a_gap": 90.0}, "partly_crystallised": false, "strongest_bragg_peak_of_the_cations": 0.273, "mean_atom_of_the_channel_faces": {"bonds_to_insulator_anions": 1.938, "bonds_to_insulator_cations": 0.0, "bonds_along_the_face": 0.0, "share_with_under_four_bonds": 0.062}, "largest_force_left_ev_angstrom": 1.095, "quench_ps": 13.8, "structure_from_learned_potential": {"lattice_angstrom": [[10.88, 0.0, 0.0], [0.0, 10.88, 0.0], [0.0, 0.0, 30.206]], "sites_fractional": [["Si", 0.0251, 0.0339, 0.4511], ["Si", 0.2253, 0.2258, 0.4436], ["Si", 0.9608, 0.4665, 0.4392], ["Si", 0.2623, 0.7773, 0.4515], ["Si", 0.473, 0.9845, 0.4566], ["Si", 0.757, 0.2762, 0.4499], ["Si", 0.5261, 0.5416, 0.4522], ["Si", 0.739, 0.7428, 0.4531], ["Si", 0.1204, 0.372, 0.4016], ["Si", 0.376, 0.1202, 0.4044], ["Si", 0.1255, 0.8854, 0.4053], ["Si", 0.3756, 0.6367, 0.407], ["Si", 0.6187, 0.3863, 0.4062], ["Si", 0.8714, 0.1307, 0.4076], ["Si", 0.6233, 0.8827, 0.4098], ["Si", 0.875, 0.6352, 0.4057], ["Si", 0.9935, 0.2473, 0.3587], ["Si", 0.2516, 0.0006, 0.3587], ["Si", 0.004, 0.7552, 0.361], ["Si", 0.253, 0.5043, 0.3617], ["Si", 0.4998, 0.2525, 0.3613], ["Si", 0.7499, 0.0017, 0.3624], ["Si", 0.5036, 0.7548, 0.3612], ["Si", 0.7508, 0.5023, 0.3605], ["Si", 0.125, 0.125, 0.3152], ["Si", 0.375, 0.375, 0.3152], ["Si", 0.125, 0.625, 0.3152], ["Si", 0.375, 0.875, 0.3152], ["Si", 0.625, 0.125, 0.3152], ["Si", 0.875, 0.375, 0.3152], ["Si", 0.625, 0.625, 0.3152], ["Si", 0.875, 0.875, 0.3152], ["Si", 0.0, 0.0, 0.2701], ["Si", 0.25, 0.25, 0.2701], ["Si", 0.0, 0.5, 0.2701], ["Si", 0.25, 0.75, 0.2701], ["Si", 0.5, 0.0, 0.2701], ["Si", 0.75, 0.25, 0.2701], ["Si", 0.5, 0.5, 0.2701], ["Si", 0.75, 0.75, 0.2701], ["Si", 0.125, 0.375, 0.2251], ["Si", 0.375, 0.125, 0.2251], ["Si", 0.125, 0.875, 0.2251], ["Si", 0.375, 0.625, 0.2251], ["Si", 0.625, 0.375, 0.2251], ["Si", 0.875, 0.125, 0.2251], ["Si", 0.625, 0.875, 0.2251], ["Si", 0.875, 0.625, 0.2251], ["Si", 0.0, 0.25, 0.1801], ["Si", 0.25, 0.0, 0.1801], ["Si", 0.0, 0.75, 0.1801], ["Si", 0.25, 0.5, 0.1801], ["Si", 0.5, 0.25, 0.1801], ["Si", 0.75, 0.0, 0.1801], ["Si", 0.5, 0.75, 0.1801], ["Si", 0.75, 0.5, 0.1801], ["Si", 0.125, 0.125, 0.1351], ["Si", 0.375, 0.375, 0.1351], ["Si", 0.125, 0.625, 0.1351], ["Si", 0.375, 0.875, 0.1351], ["Si", 0.625, 0.125, 0.1351], ["Si", 0.875, 0.375, 0.1351], ["Si", 0.625, 0.625, 0.1351], ["Si", 0.875, 0.875, 0.1351], ["Si", 0.0021, 0.9975, 0.0883], ["Si", 0.2501, 0.2484, 0.0899], ["Si", 0.9935, 0.5056, 0.0908], ["Si", 0.2521, 0.7495, 0.0915], ["Si", 0.5004, 0.9958, 0.0893], ["Si", 0.7453, 0.2517, 0.0891], ["Si", 0.5035, 0.4974, 0.0866], ["Si", 0.7508, 0.7457, 0.0865], ["Si", 0.1116, 0.3704, 0.0491], ["Si", 0.3782, 0.1245, 0.044], ["Si", 0.1349, 0.8708, 0.0441], ["Si", 0.3683, 0.6239, 0.0449], ["Si", 0.6293, 0.3733, 0.0379], ["Si", 0.8632, 0.1167, 0.0459], ["Si", 0.6128, 0.8612, 0.0417], ["Si", 0.8814, 0.6249, 0.0386], ["Si", 0.9724, 0.256, 0.0029], ["Si", 0.2811, 0.9752, 0.9983], ["Si", 0.0342, 0.7366, 0.9946], ["Si", 0.2118, 0.5204, 0.0068], ["Si", 0.5122, 0.2286, 0.9938], ["Si", 0.7147, 0.012, 0.0013], ["Si", 0.4687, 0.752, 0.9927], ["Si", 0.7916, 0.4653, 0.9929], ["Zr", 0.9004, 0.3733, 0.798], ["Zr", 0.4097, 0.9088, 0.6215], ["N", 0.4291, 0.2529, 0.6821], ["O", 0.3035, 0.3184, 0.4742], ["O", 0.7364, 0.5408, 0.9507], ["N", 0.9885, 0.0927, 0.5847], ["O", 0.8686, 0.088, 0.7606], ["O", 0.2208, 0.2167, 0.7625], ["O", 0.3867, 0.8772, 0.9751], ["O", 0.3715, 0.6367, 0.6682], ["Zr", 0.7522, 0.9638, 0.7367], ["Zr", 0.4525, 0.6429, 0.8804], ["N", 0.3022, 0.9161, 0.6771], ["Zr", 0.6769, 0.8088, 0.8251], ["O", 0.2834, 0.7676, 0.6013], ["O", 0.2134, 0.2634, 0.5636], ["Zr", 0.5205, 0.269, 0.8839], ["N", 0.123, 0.6181, 0.975], ["N", 0.8616, 0.3847, 0.4693], ["O", 0.9188, 0.8856, 0.6239], ["O", 0.7327, 0.9042, 0.571], ["Zr", 0.7071, 0.0532, 0.9006], ["O", 0.6734, 0.6374, 0.7945], ["O", 0.315, 0.8256, 0.8647], ["N", 0.8826, 0.5663, 0.6878], ["O", 0.5454, 0.8748, 0.6701], ["N", 0.4032, 0.266, 0.8288], ["Zr", 0.3576, 0.3891, 0.5292], ["O", 0.4846, 0.6766, 0.9471], ["O", 0.9792, 0.4046, 0.5525], ["N", 0.1846, 0.7126, 0.4925], ["Zr", 0.1074, 0.9629, 0.64], ["N", 0.5219, 0.0761, 0.6148], ["N", 0.0397, 0.0961, 0.6779], ["O", 0.7477, 0.6845, 0.6219], ["O", 0.7145, 0.2367, 0.8959], ["N", 0.5231, 0.073, 0.8867], ["Zr", 0.5644, 0.4847, 0.7939], ["O", 0.0436, 0.8841, 0.8558], ["N", 0.9213, 0.075, 0.8938], ["O", 0.1469, 0.7118, 0.8026], ["O", 0.0794, 0.5717, 0.631], ["Zr", 0.4422, 0.9176, 0.7301], ["O", 0.2301, 0.0529, 0.8598], ["O", 0.9602, 0.7098, 0.5673], ["N", 0.418, 0.4181, 0.7541], ["O", 0.9649, 0.9812, 0.4969], ["Zr", 0.4071, 0.2157, 0.762], ["N", 0.1371, 0.3141, 0.8995], ["O", 0.7157, 0.5128, 0.5592], ["Zr", 0.808, 0.3674, 0.5395], ["O", 0.0742, 0.7945, 0.6744], ["O", 0.4811, 0.4962, 0.5004], ["O", 0.7461, 0.9852, 0.8386], ["Zr", 0.8965, 0.1761, 0.6364], ["O", 0.321, 0.7849, 0.7539], ["O", 0.0886, 0.9905, 0.7791], ["O", 0.2617, 0.049, 0.6014], ["N", 0.4324, 0.2628, 0.9456], ["Zr", 0.3723, 0.444, 0.6896], ["Zr", 0.1205, 0.4123, 0.594], ["Zr", 0.9323, 0.0226, 0.824], ["O", 0.1551, 0.426, 0.8146], ["O", 0.6198, 0.1228, 0.9827], ["Zr", 0.2581, 0.5554, 0.7884], ["O", 0.1135, 0.8986, 0.5624], ["O", 0.6982, 0.2389, 0.4988], ["O", 0.3592, 0.0155, 0.7777], ["Zr", 0.1414, 0.518, 0.9121], ["O", 0.7215, 0.3196, 0.6648], ["N", 0.4665, 0.277, 0.5664], ["Zr", 0.9721, 0.7117, 0.8291], ["Zr", 0.1964, 0.2518, 0.8345], ["N", 0.8544, 0.8219, 0.784], ["N", 0.5241, 0.7505, 0.5806], ["O", 0.722, 0.3725, 0.788], ["O", 0.5205, 0.0422, 0.5033], ["O", 0.8747, 0.4091, 0.8656], ["N", 0.8897, 0.3549, 0.9696], ["Zr", 0.5925, 0.1468, 0.5537], ["Zr", 0.0514, 0.1481, 0.7428], ["O", 0.7914, 0.7798, 0.5022], ["O", 0.7551, 0.9533, 0.9543], ["Zr", 0.3552, 0.213, 0.6181], ["Zr", 0.9383, 0.2611, 0.9033], ["Zr", 0.6948, 0.5022, 0.6594], ["O", 0.3682, 0.8799, 0.4677], ["N", 0.7604, 0.0531, 0.6705], ["Zr", 0.408, 0.6182, 0.6023], ["O", 0.5654, 0.091, 0.7322], ["N", 0.1342, 0.1304, 0.4744], ["Zr", 0.9384, 0.6977, 0.6391], ["O", 0.5159, 0.4869, 0.6364], ["O", 0.2834, 0.5698, 0.8802], ["Zr", 0.6029, 0.1745, 0.6716], ["N", 0.265, 0.5272, 0.5653], ["O", 0.7568, 0.2239, 0.5819], ["N", 0.239, 0.0373, 0.9475], ["N", 0.5766, 0.4867, 0.868], ["Zr", 0.154, 0.7037, 0.5545], ["O", 0.4266, 0.6131, 0.8114], ["O", 0.9214, 0.5649, 0.7857], ["O", 0.0455, 0.1739, 0.9641], ["Zr", 0.2368, 0.2457, 0.9516], ["Zr", 0.2355, 0.7297, 0.6968], ["Zr", 0.0378, 0.4613, 0.6926], ["Zr", 0.0655, 0.9747, 0.917], ["Zr", 0.7981, 0.6624, 0.7434], ["O", 0.9825, 0.3295, 0.7365], ["Zr", 0.6855, 0.6983, 0.556], ["O", 0.6431, 0.5569, 0.7167], ["O", 0.2427, 0.3651, 0.6459], ["O", 0.01, 0.838, 0.9545], ["Zr", 0.3753, 0.9704, 0.8996], ["Zr", 0.7525, 0.538, 0.8867], ["O", 0.549, 0.8029, 0.8714], ["Zr", 0.2275, 0.8949, 0.8101], ["O", 0.7965, 0.7075, 0.8658], ["O", 0.6032, 0.8681, 0.7643], ["N", 0.1978, 0.5431, 0.7213], ["O", 0.789, 0.8105, 0.6967], ["Zr", 0.134, 0.088, 0.5458], ["O", 0.6331, 0.6417, 0.4696], ["O", 0.2562, 0.431, 0.9657], ["N", 0.9995, 0.2119, 0.8217], ["Zr", 0.7132, 0.8921, 0.6385], ["O", 0.9913, 0.3388, 0.6417], ["O", 0.0102, 0.6086, 0.8827], ["Zr", 0.9157, 0.8939, 0.5526]]}, "structure_after_r2scan": {"lattice_angstrom": [[10.88, 0.0, 0.0], [0.0, 10.88, 0.0], [0.0, 0.0, 30.206]], "sites_fractional": [["Si", 0.0334, 0.035, 0.4506], ["Si", 0.234, 0.2255, 0.4416], ["Si", 0.9638, 0.4649, 0.4383], ["Si", 0.2659, 0.7737, 0.4512], ["Si", 0.4757, 0.9783, 0.4551], ["Si", 0.7616, 0.2744, 0.4488], ["Si", 0.5325, 0.5385, 0.4551], ["Si", 0.7451, 0.7389, 0.4515], ["Si", 0.1245, 0.3714, 0.4014], ["Si", 0.38, 0.1158, 0.4033], ["Si", 0.1278, 0.8825, 0.406], ["Si", 0.3806, 0.6324, 0.409], ["Si", 0.6196, 0.3837, 0.4072], ["Si", 0.8749, 0.1279, 0.408], ["Si", 0.6261, 0.8784, 0.4096], ["Si", 0.878, 0.633, 0.404], ["Si", 0.9939, 0.2473, 0.3587], ["Si", 0.251, 0.9988, 0.3584], ["Si", 0.0056, 0.756, 0.3602], ["Si", 0.2554, 0.505, 0.3616], ["Si", 0.5005, 0.2518, 0.3609], ["Si", 0.7508, 0.0007, 0.3622], ["Si", 0.5037, 0.7524, 0.3613], ["Si", 0.7498, 0.5001, 0.3602], ["Si", 0.125, 0.125, 0.3152], ["Si", 0.375, 0.375, 0.3152], ["Si", 0.125, 0.625, 0.3152], ["Si", 0.375, 0.875, 0.3152], ["Si", 0.625, 0.125, 0.3152], ["Si", 0.875, 0.375, 0.3152], ["Si", 0.625, 0.625, 0.3152], ["Si", 0.875, 0.875, 0.3152], ["Si", 0.0, 0.0, 0.2701], ["Si", 0.25, 0.25, 0.2701], ["Si", 0.0, 0.5, 0.2701], ["Si", 0.25, 0.75, 0.2701], ["Si", 0.5, 0.0, 0.2701], ["Si", 0.75, 0.25, 0.2701], ["Si", 0.5, 0.5, 0.2701], ["Si", 0.75, 0.75, 0.2701], ["Si", 0.125, 0.375, 0.2251], ["Si", 0.375, 0.125, 0.2251], ["Si", 0.125, 0.875, 0.2251], ["Si", 0.375, 0.625, 0.2251], ["Si", 0.625, 0.375, 0.2251], ["Si", 0.875, 0.125, 0.2251], ["Si", 0.625, 0.875, 0.2251], ["Si", 0.875, 0.625, 0.2251], ["Si", 0.0, 0.25, 0.1801], ["Si", 0.25, 0.0, 0.1801], ["Si", 0.0, 0.75, 0.1801], ["Si", 0.25, 0.5, 0.1801], ["Si", 0.5, 0.25, 0.1801], ["Si", 0.75, 0.0, 0.1801], ["Si", 0.5, 0.75, 0.1801], ["Si", 0.75, 0.5, 0.1801], ["Si", 0.125, 0.125, 0.1351], ["Si", 0.375, 0.375, 0.1351], ["Si", 0.125, 0.625, 0.1351], ["Si", 0.375, 0.875, 0.1351], ["Si", 0.625, 0.125, 0.1351], ["Si", 0.875, 0.375, 0.1351], ["Si", 0.625, 0.625, 0.1351], ["Si", 0.875, 0.875, 0.1351], ["Si", 0.0033, 0.9954, 0.0885], ["Si", 0.251, 0.246, 0.0904], ["Si", 0.9949, 0.504, 0.0928], ["Si", 0.2544, 0.7448, 0.0911], ["Si", 0.4995, 0.9959, 0.0894], ["Si", 0.7454, 0.251, 0.0884], ["Si", 0.5042, 0.4958, 0.0865], ["Si", 0.7517, 0.7446, 0.0879], ["Si", 0.1112, 0.3684, 0.0524], ["Si", 0.3715, 0.1193, 0.043], ["Si", 0.1311, 0.8623, 0.0445], ["Si", 0.3687, 0.6166, 0.0433], ["Si", 0.6241, 0.3691, 0.0361], ["Si", 0.8668, 0.1161, 0.0457], ["Si", 0.6143, 0.8592, 0.0437], ["Si", 0.8783, 0.6174, 0.0416], ["Si", 0.976, 0.2623, 0.0051], ["Si", 0.2745, 0.9658, 0.9985], ["Si", 0.0311, 0.7174, 0.998], ["Si", 0.214, 0.5, 0.0066], ["Si", 0.5073, 0.2165, 0.9923], ["Si", 0.7172, 0.0077, 0.0032], ["Si", 0.4722, 0.7535, 0.995], ["Si", 0.7897, 0.4642, 0.9938], ["Zr", 0.9032, 0.3628, 0.7947], ["Zr", 0.4244, 0.8935, 0.6171], ["N", 0.4466, 0.2428, 0.6806], ["O", 0.3204, 0.3178, 0.47], ["O", 0.7511, 0.5502, 0.9517], ["N", 0.0089, 0.0844, 0.5853], ["O", 0.8871, 0.0687, 0.7598], ["O", 0.2364, 0.2047, 0.7641], ["O", 0.3898, 0.8774, 0.9771], ["O", 0.396, 0.6214, 0.663], ["Zr", 0.7755, 0.9417, 0.7344], ["Zr", 0.4748, 0.6165, 0.8865], ["N", 0.3181, 0.9032, 0.6736], ["Zr", 0.6822, 0.7865, 0.8208], ["O", 0.2953, 0.7473, 0.6011], ["O", 0.2313, 0.2486, 0.5613], ["Zr", 0.55, 0.2538, 0.8831], ["N", 0.121, 0.6006, 0.9778], ["N", 0.8628, 0.3858, 0.4685], ["O", 0.931, 0.8762, 0.6211], ["O", 0.7446, 0.8962, 0.5681], ["Zr", 0.7256, 0.0308, 0.8998], ["O", 0.6755, 0.6163, 0.79], ["O", 0.3111, 0.8644, 0.8604], ["N", 0.8958, 0.5512, 0.6839], ["O", 0.5592, 0.8601, 0.6661], ["N", 0.4842, 0.2686, 0.8191], ["Zr", 0.3701, 0.3732, 0.5275], ["O", 0.505, 0.6802, 0.9503], ["O", 0.9935, 0.3879, 0.5499], ["N", 0.1902, 0.7059, 0.4926], ["Zr", 0.1205, 0.9522, 0.6372], ["N", 0.5367, 0.0631, 0.6134], ["N", 0.0526, 0.0815, 0.6775], ["O", 0.7617, 0.6797, 0.6186], ["O", 0.7355, 0.2166, 0.8984], ["N", 0.547, 0.0574, 0.8844], ["Zr", 0.5644, 0.4506, 0.7988], ["O", 0.0477, 0.8655, 0.8559], ["N", 0.9384, 0.0627, 0.8943], ["O", 0.159, 0.6982, 0.7991], ["O", 0.0896, 0.5584, 0.6268], ["Zr", 0.4593, 0.9054, 0.7252], ["O", 0.2687, 0.1155, 0.8703], ["O", 0.9675, 0.698, 0.5649], ["N", 0.4229, 0.4139, 0.751], ["O", 0.9832, 0.9834, 0.4986], ["Zr", 0.4262, 0.204, 0.7581], ["N", 0.1259, 0.3205, 0.8949], ["O", 0.7337, 0.5, 0.5641], ["Zr", 0.8209, 0.355, 0.5388], ["O", 0.0902, 0.7826, 0.6702], ["O", 0.4927, 0.4964, 0.505], ["O", 0.7639, 0.9607, 0.8383], ["Zr", 0.9097, 0.1639, 0.6356], ["O", 0.3404, 0.7617, 0.7485], ["O", 0.1073, 0.9809, 0.7814], ["O", 0.2797, 0.033, 0.5981], ["N", 0.4348, 0.2356, 0.9412], ["Zr", 0.3882, 0.4327, 0.6852], ["Zr", 0.1337, 0.3936, 0.5918], ["Zr", 0.9454, 0.0074, 0.8236], ["O", 0.1765, 0.4278, 0.8123], ["O", 0.6189, 0.1135, 0.9851], ["Zr", 0.2787, 0.545, 0.7809], ["O", 0.124, 0.8845, 0.5632], ["O", 0.7072, 0.2315, 0.4977], ["O", 0.3696, 0.9994, 0.7725], ["Zr", 0.1448, 0.5135, 0.9137], ["O", 0.7373, 0.3057, 0.661], ["N", 0.4815, 0.2611, 0.5643], ["Zr", 0.981, 0.6962, 0.8242], ["Zr", 0.1842, 0.2508, 0.8318], ["N", 0.867, 0.8033, 0.7798], ["N", 0.5386, 0.7405, 0.5771], ["O", 0.7314, 0.3621, 0.7812], ["O", 0.5278, 0.0346, 0.5014], ["O", 0.8764, 0.3897, 0.863], ["N", 0.8866, 0.3535, 0.9709], ["Zr", 0.6083, 0.1322, 0.5513], ["Zr", 0.0667, 0.1359, 0.7418], ["O", 0.8065, 0.776, 0.4994], ["O", 0.7631, 0.946, 0.9571], ["Zr", 0.3723, 0.1975, 0.6157], ["Zr", 0.9383, 0.2533, 0.9065], ["Zr", 0.7089, 0.4889, 0.6491], ["O", 0.3686, 0.878, 0.4686], ["N", 0.7747, 0.0382, 0.6692], ["Zr", 0.4246, 0.6013, 0.5964], ["O", 0.5718, 0.0777, 0.7291], ["N", 0.1438, 0.1312, 0.4728], ["Zr", 0.9509, 0.6872, 0.6373], ["O", 0.5281, 0.4675, 0.6287], ["O", 0.2959, 0.5814, 0.8933], ["Zr", 0.6187, 0.1613, 0.6694], ["N", 0.2743, 0.5102, 0.5632], ["O", 0.7738, 0.2077, 0.5795], ["N", 0.2222, 0.0162, 0.9476], ["N", 0.6016, 0.4693, 0.8732], ["Zr", 0.1617, 0.6884, 0.5541], ["O", 0.4304, 0.5805, 0.8183], ["O", 0.9283, 0.5496, 0.7821], ["O", 0.057, 0.1917, 0.9661], ["Zr", 0.2368, 0.2225, 0.938], ["Zr", 0.2547, 0.7138, 0.6879], ["Zr", 0.0505, 0.4476, 0.6898], ["Zr", 0.0592, 0.9374, 0.9189], ["Zr", 0.7991, 0.6404, 0.7381], ["O", 0.9976, 0.3163, 0.7351], ["Zr", 0.6997, 0.6874, 0.5524], ["O", 0.6543, 0.5574, 0.7037], ["O", 0.2554, 0.347, 0.6443], ["O", 0.9921, 0.8068, 0.956], ["Zr", 0.3837, 0.9864, 0.9003], ["Zr", 0.7806, 0.5335, 0.8885], ["O", 0.552, 0.7729, 0.8656], ["Zr", 0.2452, 0.8692, 0.8001], ["O", 0.8073, 0.6985, 0.8615], ["O", 0.6198, 0.854, 0.7597], ["N", 0.2126, 0.5342, 0.7143], ["O", 0.8068, 0.7936, 0.6929], ["Zr", 0.1466, 0.0741, 0.5431], ["O", 0.6424, 0.6383, 0.4718], ["O", 0.2473, 0.4022, 0.9659], ["N", 0.0081, 0.1994, 0.8182], ["Zr", 0.7264, 0.8799, 0.6353], ["O", 0.0044, 0.3257, 0.6399], ["O", 0.0072, 0.5895, 0.8802], ["Zr", 0.9275, 0.8817, 0.5504]]}, "definitions": "The barrier for holes is the channel's valence edge less the insulator's, and that for electrons is the insulator's conduction edge less the channel's. By our own rule, the glass's valence edge passes over one filled level for every 20 anions, which in oxides usually puts it 0.2 to 0.7 eV under the highest, and with nitrogen can put it further. Its conduction edge passes over up to as many empty levels that are spread over fewer than ten atoms.", "run_times": ["r²SCAN and HSE06 on the channel's crystal in our DFT code (8 atoms): 26 s on 16 vCPUs (Intel Xeon).", "melt, quench and vibrations of the glass with PET-MAD, 6 runs (104 atoms): 971 to 1,063 s each on 4 vCPUs (Intel Xeon).", "r²SCAN relaxation of the glass in our DFT code, 6 runs (104 atoms): 170 to 737 s each on 16 vCPUs (AMD EPYC, Intel Xeon).", "levels of the glass in our DFT code, once with HSE06 and twice with dielectric-dependent PBE0, 6 runs (104 atoms): 196 to 288 s each on 16 vCPUs (AMD EPYC).", "melt and quench of the insulator on the channel with PET-MAD, 10 runs (217 atoms): 793 to 1,263 s each on 16 vCPUs (AMD EPYC, Intel Xeon).", "r²SCAN relaxation of the stack in our DFT code, 10 runs (217 atoms): 101 to 197 s each on 16 vCPUs (AMD EPYC, Intel Xeon)."]}